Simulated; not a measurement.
{"formula": "LaSi", "space_group": "Pnma", "property": "relaxed structure and ground state", "method": {"name": "PBE", "program": "dft", "in_general": "The crystal is relaxed with density functional theory in a plane-wave PAW code, using PBE, a GGA functional, with spin. DFT starts from a learned potential's guess (PET-MAD or PET-OMat) where that lies near the starting structure, and from the starting structure too where the guess goes far. A few collinear magnetic orders are tried wherever a moment survives, and the relaxation keeps the starting symmetry unless such an order lowers it. All this is at 0 K, for perfectly ordered crystals, without zero-point energy, spin–orbit coupling, a Hubbard U or long-range dispersion forces."}, "values": {"volume_Å3_per_atom": 25.68, "density_g_per_cm3": 5.4, "formation_energy_eV_per_atom": -0.737, "band_gap_eV": 0.0, "magnetic_order": "none"}, "structure": {"cell": {"a": 8.46, "b": 4.008, "c": 6.059}, "sites": [["La", "4c", 0.1797, 0.25, 0.1135], ["Si", "4c", 0.0331, 0.25, 0.6168]], "relaxed_in": "PBE", "starting_structure": "a measured one from the Crystallography Open Database", "before_relaxation": {"space_group": "Pnma", "cell": {"a": 8.38, "b": 3.99, "c": 6.02}, "sites": [["La", "4c", 0.1801, 0.25, 0.1136], ["Si", "4c", 0.0303, 0.25, 0.6087]]}}, "measured": ["Measured at an unlisted temperature: a = 8.380 Å, b = 3.990 Å and c = 6.020 Å (Raman and Steinfink, Acta Crystallographica 22, 688, 1967; COD 2310388). The relaxed volume is 2.1% larger. In the measured cell, the relaxed fractional coordinates put every atom within 0.06 Å of its measured place."], "notes_on_the_results": {"notes": ["Relaxed LaSi: space group Pnma, 8 atoms in the primitive cell, 25.68 Å³ per atom, 5.40 g/cm³", "Neighbours: La has 7 Si at 3.15 to 3.30 Å and 8 La (4 at 3.82, 2 at 3.89 and 2 at 4.01 Å). Si has 2 Si at 2.52 Å (106° apart) and 7 La at 3.15 to 3.30 Å.", "Formation energy: −0.737 eV per atom, from double hcp La (space group P6_3/mmc) and Si (space group Fd-3m).", "Magnetism: no moments. No lower state came from starting with parallel or opposed spins.", "Band gap (PBE): none, so it is a metal. The density of states at the Fermi level, averaged over about 0.1 eV, is 0.90 per eV per atom."]}, "run_times": {"this_calculation": ["PBE single point, 9 runs (8 atoms): from 6 s (144 k-points, light settings) to 28 s (420 k-points) on 4 vCPUs (Intel Xeon), summing to 2.4 min.", "PBE single point, 2 runs (16 atoms, 72 k-points, spin-polarised, light settings): 9 to 11 s each on 16 vCPUs (Intel Xeon).", "PBE relaxation (8 atoms, 200 k-points, 5 steps): 16 s on 4 vCPUs (Intel Xeon).", "PBE single point with band energies (8 atoms, 240 k-points, bands at 197 k-points): 23 s on 4 vCPUs (Intel Xeon).", "Together these used 17 vCPU-minutes."]}}